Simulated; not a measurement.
{"material": "amorphous Zr₄₅Sc₂₉Ta₁₉Mg₇ oxide", "nominal_atomic_percent": {"Mg": 2.43, "O": 65.28, "Sc": 10.07, "Ta": 6.6, "Zr": 15.62}, "how_its_cells_were_made": "The learned potential PET-MAD-S 1.6 cooled 6 melts of about 100 atoms (starting temperature 3900 to 4300 K) at 86 to 95 K/ps, with its pressure corrected to DFT's, to 45% of their starting temperature, and then to 300 K in a few ps. VASP, in r²SCAN+rVV10 without spin, then relaxed each glass's atoms and volume at 0 K. Springs kept the hot anions from pairing. So fast a quench leaves more disorder than a real glass has, and the composition may really crystallise or unmix.", "cell": "Number 2 of 6. One cell's values scatter about the glass's.", "atoms_in_the_cell": {"Mg": 2, "O": 68, "Sc": 11, "Ta": 7, "Zr": 16}, "structure": {"method": "A learned potential's quench, last relaxed in r²SCAN+rVV10 by our DFT code.", "cubic_cell_side_angstrom": 10.881, "positions_angstrom": {"Mg": [[10.67, 3.53, 3.95], [5.6, 2.8, 4.65]], "O": [[0.6, 0.33, 9.69], [8.89, 7.4, 4.56], [10.41, 8.25, 1.34], [8.94, 3.44, 7.76], [0.51, 7.07, 3.39], [1.42, 10.02, 0.83], [9.92, 1.52, 4.33], [6.36, 0.84, 0.99], [1.72, 3.26, 1.21], [1.8, 0.13, 6.72], [3.52, 4.84, 2.06], [10.06, 9.11, 6.42], [8.85, 10.36, 9.56], [10.68, 1.01, 1.51], [9.96, 5.3, 10.62], [4.57, 2.74, 0.39], [6.72, 7.01, 7.34], [6.92, 8.55, 1.22], [6.69, 9.56, 8.86], [10.74, 8.28, 9.42], [3.11, 0.63, 10.53], [2.51, 1.22, 2.08], [6.31, 4.08, 3.14], [5.36, 6.51, 1.73], [8.45, 6.64, 1.88], [1.88, 2.63, 9.69], [0.74, 3.11, 6.8], [3.9, 9.58, 8.5], [1.68, 7.26, 6.72], [3.1, 8.08, 1.33], [3.91, 7.39, 3.97], [9.22, 3.88, 5.26], [6.14, 5.98, 5.14], [10.62, 2.72, 10.53], [7.17, 4.7, 0.61], [6.59, 3.47, 6.43], [7.27, 9.37, 6.11], [10.19, 4.27, 2.23], [8.29, 2.24, 2.1], [4.17, 1.68, 5.62], [4.73, 2.16, 2.81], [3.92, 4.05, 4.49], [0.41, 5.28, 5.33], [9.57, 6.32, 7.11], [7.87, 10.38, 3.39], [1.68, 2.92, 4.08], [10.4, 9.94, 3.41], [1.58, 9.06, 4.7], [2.8, 7.42, 9.52], [4.53, 9.78, 5.85], [8.8, 10.25, 1.14], [4.75, 10.31, 3.01], [0.71, 5.38, 8.47], [6.97, 1.39, 4.74], [4.16, 7.04, 7.18], [5.21, 1.5, 8.59], [6.44, 8.31, 3.9], [5.34, 6.91, 10.2], [7.54, 1.01, 7.41], [7.62, 2.54, 10.36], [2.89, 2.07, 7.73], [4.86, 9.69, 0.32], [1.41, 5.97, 0.74], [3.38, 4.67, 7.16], [5.57, 4.17, 8.78], [3.03, 4.93, 9.78], [9.96, 0.78, 6.86], [8.0, 7.14, 9.92]], "Sc": [[8.6, 8.62, 2.64], [1.12, 8.88, 2.62], [4.97, 5.53, 3.52], [4.97, 8.5, 2.26], [9.1, 3.47, 0.57], [0.85, 1.42, 8.01], [0.2, 10.52, 5.44], [5.6, 5.17, 6.96], [10.84, 7.34, 5.39], [2.98, 9.41, 10.39], [6.15, 10.42, 4.53]], "Ta": [[3.0, 3.1, 2.7], [2.54, 6.22, 8.07], [10.26, 4.52, 6.74], [7.24, 7.53, 5.43], [7.02, 6.57, 0.59], [1.35, 1.39, 0.38], [9.23, 0.69, 2.74]], "Zr": [[10.54, 6.17, 1.84], [8.42, 2.11, 5.87], [6.37, 2.96, 1.5], [4.37, 0.6, 1.34], [2.74, 3.11, 5.92], [9.76, 6.68, 9.11], [3.95, 2.94, 9.37], [10.42, 9.77, 10.77], [1.0, 4.36, 10.4], [7.08, 10.19, 10.82], [8.58, 10.18, 7.56], [3.5, 6.29, 0.52], [3.91, 0.37, 7.24], [3.24, 8.27, 5.54], [6.98, 2.69, 8.5], [5.4, 8.11, 8.58]]}}, "density": {"method": "The volume that VASP's r²SCAN+rVV10 gave after the learned potential's quench.", "known_error": "It was 4% from the measured density (root mean square) in 45 oxide glasses and dense films.", "g_per_cm3": 5.62}, "thermal_conductivity": {"method": "Calculated by the harmonic theory of Allen and Feldman, in r²SCAN+rVV10 without spin, by our plane-wave PAW DFT code. That relaxed the cell's atoms again at its volume, to 0.003 eV/Å, and found its force constants by perturbation theory, at 500 eV and Γ. They were interpolated to 4×4×4 wavevectors, with the long-ranged forces of the Born charges. A mode's diffusivity sums its couplings to the others by the heat flux, and we gave that sum's delta function a Gaussian's standard deviation of 1.1 meV, which is four spacings of the lower half of the modes. The modes have Bose–Einstein statistics, and the structure is frozen at every temperature. Anharmonicity, the long free paths of sound waves, any electrons' heat and a film's interfaces are left out.", "known_error": "It usually reads low, and it failed its check on films. For about 55 bulk oxide glasses at room temperature, it gave a median 0.8 of the measured value, and 0.65 to 1.1 for eight in ten. About a quarter of those were measured as diffusivities, which we multiplied by our own heat capacities. For 19 oxide and nitride films the median was 0.8 too, but that range was 0.5 to 1.6, and it predicted the changes between one laboratory's films no better than assuming none. In–Zn and In–Ga–Zn oxides read 0.45 to 0.75, and no oxide of Hf or Zr could be checked. Other temperatures are nearly unchecked, and the cold values can be much lower still, as Si₃N₄'s was at 100 K.", "at_300_k_w_per_m_k": 0.972, "along_x_y_and_z_at_300_k_w_per_m_k": [0.988, 0.993, 0.936], "by_temperature_w_per_m_k": {"100 K": 0.453, "150 K": 0.654, "200 K": 0.799, "250 K": 0.901, "300 K": 0.972, "400 K": 1.06, "500 K": 1.11, "600 K": 1.14}}, "dielectric_response": {"method": "Perturbation theory in r²SCAN+rVV10 by our DFT code, on a shifted 2×2×2 mesh, with the ions' part from the harmonic modes at Γ. One soft mode can dominate that part in a cell.", "known_error": "These weren't themselves checked against measurements. In 356 oxide cells both constants were a median 2% above those of a method in VASP, whose static constant erred by about 25% against measured oxides. That one was 1.6 to 1.8 times too high for five of nine films with much La or Zr, and only 0.4 to 0.6 of the four highest measured constants, those of Nb₂O₅, SrTa₂O₆, LaLuO₃ and a bismuth borate.", "electronic_dielectric_constant": 4.47, "static_dielectric_constant": 18.9, "mean_born_charges_e": {"Mg": 2.21, "O": -2.49, "Sc": 3.9, "Ta": 5.95, "Zr": 5.02}}, "run_times": ["r²SCAN+rVV10 relaxation, perturbation theory with a field and Allen–Feldman sums in our DFT code (104 atoms): 605 s on 16 vCPUs (AMD EPYC)."]}